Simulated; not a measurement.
{"formula": "Ba2BiI", "space_group": "R-3m", "property": "effective masses", "method": {"name": "r²SCAN+rVV10 without spin–orbit coupling or phonons, as the bare bands' conductivity masses, averaged over each edge's carriers at 300 K", "program": "The DFT code and BoltzTraP2 26.3.1", "known_error": "Without spin–orbit coupling, masses in compounds of Tl, Pb, Bi, Po or At can be far off, and in our tests on two lead chalcogenides were about four times the measured ones or more."}, "notes": ["A carrier's mass is the harmonic mean over directions.", "The distance to the next band is the least at one k-point, among the states within 0.1 eV of the edge.", "Spin–orbit coupling on its heavy atoms can change the masses markedly.", "Spin–orbit coupling splits a degenerate valence top, and can make the holes' density-of-states mass lighter.", "Coordinates of k are in the reciprocal axes of the conventional cell.", "The remaining notes are on the crystal's structure and ground state.", "The ground state's two gaps alone don't show whether spin–orbit coupling has inverted the bands.", "Without spin–orbit coupling, the gap in r²SCAN+rVV10 of a compound of Pb, Bi or Po can be far wider than the real one, as it is in PbTe and Bi₂Te₃.", "With spin–orbit coupling a gap in r²SCAN+rVV10 is usually too narrow, unless the bands are inverted, so it needn't be nearer the real one than the gap without."], "values": {"electron_mass_mₑ": 0.39, "electron_masses_by_direction_mₑ": {"in the ab plane": 0.41, "along c": 0.37}, "electron_density_of_states_mass_mₑ": 0.98, "effective_density_of_conduction_states_at_300_K_per_cm3": 2.4e+19, "conduction_bottom_at": "zone-boundary point k = (0, 0.5, 1)", "distance_to_the_next_conduction_band_eV": 1.75, "hole_mass_mₑ": 1.8, "hole_masses_by_direction_mₑ": {"in the ab plane": 1.6, "along c": 2.5}, "hole_density_of_states_mass_mₑ": 3.7, "effective_density_of_valence_states_at_300_K_per_cm3": 1.8e+20, "valence_top_at": "Γ", "distance_to_the_next_valence_band_eV": 0.0}, "structure": {"cell": {"a": 5.106, "c": 24.493}, "sites": [["Ba", "6c", 0, 0, 0.259], ["Bi", "3a", 0, 0, 0], ["I", "3b", 0, 0, 0.5]], "relaxed_in": "r²SCAN+rVV10", "starting_structure": "a calculated one, made by putting other elements into a structure from the Materials Project or the Crystallography Open Database and relaxing it with the learned potential PET-OMat"}, "ground_state": {"method": "r²SCAN+rVV10", "program": "dft", "energy_above_hull_meV_per_atom": 0, "magnetic_order": "none"}, "notes_on_the_results": {"notes": ["Two bands meet at the valence top, to within 5 meV."]}, "run_times": {"this_property": ["r²SCAN+rVV10 single point with band energies, 2 runs (4 atoms, 49 k-points): 6 s (bands at 35 k-points) and 13 s (bands at 203 k-points) on 4 vCPUs (Intel Xeon).", "r²SCAN+rVV10 single point with band energies, 4 runs (4 atoms, 49 k-points): from 7 s (bands at 257 k-points) to 12 s (bands at 320 k-points) on 16 vCPUs (Intel Xeon), summing to 37 s.", "BoltzTraP2, band interpolation and Boltzmann transport (4 atoms, 3 bands, 710 irreducible k-points): 15 s on 4 vCPUs (AMD EPYC).", "Together these used 12 vCPU-minutes."]}}